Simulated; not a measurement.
{"formula": "ZnO", "space_group": "P6_3mc", "property": "point defect", "of": {"defect": "Cl on O's site", "site": ["O", "2b", "1/3", "2/3", 0.292]}, "method": {"name": "HSE06 supercell at one k-point, with the atoms held where r²SCAN left them after a search in PBEsol, and corrected for its size", "program": "VASP 6.6.1, with our DFT code for the band gap and the permittivities, and pydefect 0.10.1 for the correction"}, "notes": ["Only the nearest neighbours are listed, so longer bonds may be left out.", "The remaining notes are on the crystal's structure and ground state.", "A crystal with this formula and space group has been made, but this one began from another, predicted structure, and needn't have the same arrangement of atoms.", "The gap of an oxide of Zn, Cd, In or tetravalent Sn in r²SCAN is often half the real one."], "caution": "Some of these results are doubtful; see the notes after them.", "structure": {"cell": {"a": 3.224, "c": 15.732}, "sites": [["Zn", "2a", 0, 0, 0], ["Zn", "2b", "1/3", "2/3", 0.1665], ["Zn", "2b", "1/3", "2/3", 0.8333], ["O", "2a", 0, 0, 0.1252], ["O", "2b", "1/3", "2/3", 0.292], ["O", "2b", "1/3", "2/3", 0.9588]], "relaxed_in": "r²SCAN", "starting_structure": "a calculated one from the Open Quantum Materials Database"}, "values": {"host_band_gap_eV": 2.44, "stable_charges": [1, 0], "transition_levels": [{"charges": "+1/0", "above_valence_band_eV": 2.41, "below_conduction_band_eV": 0.03, "kind": "shallow donor"}]}, "ground_state": {"method": "r²SCAN", "program": "our DFT code", "energy_above_hull_meV_per_atom": 6, "magnetic_order": "none"}, "notes_on_the_results": {"notes": ["Charges from +1 to −1 were calculated, in a supercell of 108 atoms whose images lie 9.7 Å apart. There, at one mean-value k-point, away from Γ, VASP relaxed eleven defect structures with PBEsol, and then, with r²SCAN, the best at each charge that the defect held. A relaxation stops, often at its first step in the second functional, once it is predicted to gain under 4 meV more in the first or 8 meV in the second, and that gain is counted. One that runs out of steps may have up to 50 meV left. The size correction (after Kumagai and Oba) uses a static permittivity of 9.1 to 9.4 by axis. Of three sites it is on the one that is lowest at a charge of +1, by 0.04 and 0.06 eV in PBEsol. Its other charges were started only there, and on another site its levels may differ.", "VASP then ran HSE06 on two of the defect's structures and on the perfect cell, with the atoms held. Those are the states that were stable in r²SCAN or might become so, and the hybrid hasn't tested any other charge. The valence-band top is the perfect cell's highest level, moved by r²SCAN's step from its k-point to the true top, and the gap of 2.4 eV is HSE06's by our DFT code.", "As the Fermi level rises through the gap, the defect's charge goes from +1 to 0. (+1/0) is shallow: no deeper state of its electron was found, and a hydrogen-like model with a calculated band mass of 0.2 free-electron masses binds it by roughly 0.032 eV. No negative state was found to be stable in the gap.", "Counting from the valence-band top, the study from r²SCAN's energies, in the same gap, has (+1/0) shallow, about 0.032 eV from the conduction-band bottom by a hydrogen-like model.", "At a charge of +1, it has 4 Zn at 2.35 to 2.40 Å, where O had 4 Zn at 1.97 Å.", "In HSE06 some of the charge is in a band at a charge of 0, so that state is left out.", "At a charge of −1 the extra electrons spread widely from each of the search's usual starting structures that settled in PBEsol, whose conduction band lies too low. So three distorted starting structures were relaxed again at a k-point where that band lies 0.88 eV higher. None gave a settled structure with those electrons localised in the gap. A DX centre isn't ruled out.", "These further numbers aren't settled. A state at a charge of 0 isn't counted, since some of the charge is in a band. If it is counted, then by HSE06's own states, at +1 and 0, (+1/0) lies 0.70 eV inside the conduction band. The energy of so spread an electron depends on the cell. At its one k-point, the perfect crystal's lowest empty level lies 1.04 eV above the conduction-band bottom, and the electron gains up to 0.10 eV by exchange with itself.", "A shallow level's depth isn't the hybrid's own, since the model takes its mass and permittivity from the study in r²SCAN. HSE06 often makes so wide a gap too narrow, by a few tenths of an eV or, in the widest, by over 2 eV, so levels may lie further from one edge or both than is given, and one just inside the true gap may be missed.", "The remaining notes are on the crystal's structure and ground state.", "The crystal lies 6 meV per atom above another structure of this formula, a measured one (COD 2300450) in space group P6_3mc too but with its atoms arranged differently."], "on_the_method": {"known_error": "Twenty donors' levels were 0.13 eV from measured ones on average, but the eight deeper than 0.1 eV were 0.3 off and the worst 1.2."}}, "run_times": {"this_property": ["Our DFT code, r²SCAN single point (12 atoms, 98 k-points): 8 s on 4 vCPUs (AMD EPYC).", "Our DFT code, HSE06 single point (12 atoms, 162 k-points): 40 s on 16 vCPUs (AMD EPYC).", "Our DFT code, r²SCAN single point with band energies (12 atoms, 162 k-points, bands at 4 k-points): 9 s on 4 vCPUs (AMD EPYC).", "Our DFT code, r²SCAN DFPT Γ-point phonons, permittivity and Born charges with their ground state (12 atoms, 200 k-points, 675-point k-mesh for the density and further k-points of its own for the field's response): 90 s on 16 vCPUs (AMD EPYC).", "pydefect, finite-size charge corrections, 11 runs: 2 to 4 s each on 4 vCPUs (AMD EPYC), summing to 34 s.", "Its runs, timed or not, include those on the perfect crystal, and the semilocal search for the defect's structures."]}}